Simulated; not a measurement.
{"formula": "BaTe3O7", "space_group": "P2_1/c", "property": "electric field gradients and quadrupole couplings", "method": {"name": "r²SCAN", "program": "dft", "known_error": "In our tests on 74 crystals, 83 quadrupole couplings of various elements lay typically 10% from the measured ones, and within 25% four times in five, though small ones can be far off."}, "notes": ["The gradients are for atoms at rest. Vzz is the tensor's principal value of largest size. A coupling is the size of eQVzz/h, for the isotope's tabulated quadrupole moment Q (Stone, IAEA, INDC(NDS)-0833, 2021). A site's number counts its element's sites in the structure's order.", "Spin–orbit coupling is left out, which can move the gradients at and beside Te. In our tests it moved some heavy elements' by next to nothing, and Bi's in Bi₂Se₃ by over half.", "The remaining notes are on the crystal's structure and ground state.", "The gap in r²SCAN is typically 20 to 30% too narrow, by our tests."], "caution": "Some of these results are doubtful; see the notes after them.", "values": {"sites": {"Ba": {"Vzz_1e21_V_per_m2": 6.85, "asymmetry": 0.14, "isotope": "137Ba", "quadrupole_coupling_size_MHz": 39.1, "highest_NQR_line_MHz": 19.6}, "Te1": {"Vzz_1e21_V_per_m2": -53.6, "asymmetry": 0.51}, "Te2": {"Vzz_1e21_V_per_m2": -52.1, "asymmetry": 0.55}, "Te3": {"Vzz_1e21_V_per_m2": -50.4, "asymmetry": 0.08}, "O1": {"Vzz_1e21_V_per_m2": 11.9, "asymmetry": 0.19, "Vzz_axis": "towards a neighbouring Te", "isotope": "17O", "quadrupole_coupling_size_MHz": 7.39, "highest_NQR_line_MHz": 2.2}, "O2": {"Vzz_1e21_V_per_m2": 11.0, "asymmetry": 0.81, "Vzz_axis": "towards a neighbouring Te", "isotope": "17O", "quadrupole_coupling_size_MHz": 6.81, "highest_NQR_line_MHz": 1.86}, "O3": {"Vzz_1e21_V_per_m2": 10.4, "asymmetry": 0.93, "Vzz_axis": "at 16° to its shortest bond (to Te)", "isotope": "17O", "quadrupole_coupling_size_MHz": 6.43, "highest_NQR_line_MHz": 1.72}, "O4": {"Vzz_1e21_V_per_m2": 11.6, "asymmetry": 0.15, "Vzz_axis": "towards a neighbouring Te", "isotope": "17O", "quadrupole_coupling_size_MHz": 7.18, "highest_NQR_line_MHz": 2.15}, "O5": {"Vzz_1e21_V_per_m2": 8.67, "asymmetry": 0.57, "Vzz_axis": "at 29° to its shortest bond (to Te)", "isotope": "17O", "quadrupole_coupling_size_MHz": 5.37, "highest_NQR_line_MHz": 1.52}, "O6": {"Vzz_1e21_V_per_m2": 10.7, "asymmetry": 0.6, "Vzz_axis": "towards a neighbouring Te", "isotope": "17O", "quadrupole_coupling_size_MHz": 6.6, "highest_NQR_line_MHz": 1.87}, "O7": {"Vzz_1e21_V_per_m2": 10.7, "asymmetry": 0.6, "Vzz_axis": "at 19° to its shortest bond (to Te)", "isotope": "17O", "quadrupole_coupling_size_MHz": 6.6, "highest_NQR_line_MHz": 1.87}}}, "structure": {"cell": {"a": 10.303, "b": 5.29, "c": 15.704, "beta": 121.15}, "sites": [["Ba", "4e", 0.0803, 0.2404, 0.3949], ["Te", "4e", 0.2356, 0.2281, 0.2079], ["Te", "4e", 0.3129, 0.7399, 0.1066], ["Te", "4e", 0.4235, 0.6952, 0.9074], ["O", "4e", 0.063, 0.2145, 0.7118], ["O", "4e", 0.1585, 0.5236, 0.0961], ["O", "4e", 0.1585, 0.0285, 0.0886], ["O", "4e", 0.2441, 0.7293, 0.4725], ["O", "4e", 0.2569, 0.6279, 0.7692], ["O", "4e", 0.3959, 0.1456, 0.4343], ["O", "4e", 0.4198, 0.1156, 0.6202]], "relaxed_in": "r²SCAN", "starting_structure": "a measured one from the Crystallography Open Database"}, "ground_state": {"method": "r²SCAN", "program": "dft", "energy_above_hull_meV_per_atom": 0, "magnetic_order": "none"}, "notes_on_the_results": {"notes": ["By Löwdin's projections, O1's p orbital along the axis of Vzz holds 1.44 electrons, and the two across it 1.78 each on average; O2's p orbital along the axis of Vzz holds 1.46 electrons, and the two across it 1.76 each on average; O4's p orbital along the axis of Vzz holds 1.45 electrons, and the two across it 1.78 each on average. These counts move charge from anions to cations, so they compare only between sites with like neighbours, and to about 0.03 electron. In our tests such counts followed large changes of a gradient, but not always those of about 10%.", "Where the asymmetry is near 1, Vzz's sign and axis say little."]}, "run_times": {"this_property": ["r²SCAN single point with electric field gradients (44 atoms, 60 k-points): 29 s on 16 vCPUs (AMD EPYC).", "r²SCAN single point (44 atoms, 60 k-points): 43 s on 16 vCPUs (AMD EPYC).", "Together these used 19 vCPU-minutes."]}}